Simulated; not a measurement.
{"title": "HF replacing OH on (*O)₃Hf(OH), with H₂O as the proton's relay, on α-cristobalite SiO₂(101) with 4.9 single silanols per nm²", "sort": "exchange of an end group", "process": "chemical etching, by neutral molecules or atoms in a vacuum, with no ions, light or solvent", "equation": "(*O)₃Hf(OH) + HF(g) + H₂O(g) → (*O)₃HfF + H₂O(g) + H₂O(g)", "notation": "A star marks an atom that is bound to the rest of the solid, a dot a dangling bond, and (g) one molecule or atom in the gas.", "surface": "α-cristobalite SiO₂(101) with 4.9 single silanols per nm². Hf took the place of the reacting Si atom.", "molecules": ["HF, hydrogen fluoride", "H₂O, water"], "series": [{"series": "A molecule breaks one of a surface atom's bonds (the etchant: HF; the surface: α-cristobalite SiO₂(101) with 4.9 single silanols per nm²; the site: 1; the bond: to OH; the atom's end groups: (OH); the atom's bonds to the solid: 3; the reacting element: Hf)", "what_changes": "the proton's relay", "here": "H₂O"}, {"series": "A molecule breaks one of a surface atom's bonds (the etchant: HF; the proton's relay: H₂O; the surface: α-cristobalite SiO₂(101) with 4.9 single silanols per nm²; the site: 1; the bond: to OH; the atom's end groups: (OH); the atom's bonds to the solid: 3)", "what_changes": "the reacting element", "here": "Hf"}], "method": {"slab": "The slab was cut from the bulk crystal, with two sheets of tetrahedra. Its lowest layers are held at the bulk's places, and their cut bonds are capped with H. Its top was annealed with the learned potential PET-MAD-S 1.6, and r²SCAN+rVV10 then chose among several forms. For this record DFT relaxed all but the 40 held atoms of the slab's 112 (HfSi₃₁H₁₆O₆₄), in a periodic cell of 12.86 by 12.86 Å at 99° (1.63 nm²) that is 25 Å high. The cell's sides and the held atoms' places were set beforehand, with our DFT code, another plane-wave PAW code.", "dft": "Plane-wave PAW DFT in VASP 6.6.1, with a cutoff of 500 eV, the Γ point alone, Gaussian smearing of 0.01 eV and a dipole correction. Each gas is one molecule in a box, at the same cutoff. The PAW datasets are VASP's F_GW_new, H_GW, Hf_sv_GW, O_GW_new and Si, whose projectors are applied in real space on slabs. Structures were converged on r²SCAN+rVV10's own forces, to 0.03 eV/Å unless a doubt says otherwise, by our optimiser, in which a learned potential only chooses the next point. Each energy is then a single point from a fresh start, with its total moment held at a whole number. Where a closed shell on a slab had orbitals that polarise easily, or a narrow gap, a start with opposed moments was tried too, and a triplet if that won, if the gap was narrow or, in r²SCAN+rVV10, if one atom had filled and empty levels close together. A molecule with a small gap was tried at other total moments. Other methods began from r²SCAN+rVV10's moments, and on a slab kept an open shell's total. The lowest state is given, and that search can miss a lower one. The values in HSE06-D3(BJ), rev-vdW-DF2 and RPBE are such single points on r²SCAN+rVV10's structures, and not those methods' own minima or saddles. RPBE has no dispersion term, so can put a state that dispersion binds, as it does a large adsorbed molecule, far too high. Short launches in RPBE start each run, seed its spins, and print the charges of r²SCAN+rVV10's orbitals, which they then hold still. Their energies and forces, of which VASP can warn, aren't used. HSE06's exact exchange is on VASP's coarser grid (PRECFOCK = Fast), which by an estimate puts about 1% of such cases off by 0.02 to 0.05 eV, or over 10% of a small value.", "search": "Paths were searched with the potential PET-MAD (PET-MAD-S 1.6, learned from r²SCAN without spin), with D3(BJ) added. From 1 choice of reacting atoms it relaxed 161 poses with the bonds half made, tried to climb from 12 of them to saddles, and drove the bonds from 16 other starts, and found 18 paths, repeats included. 5 of the lowest paths were then tried in DFT. The record gives one that runs downhill from the gas if there is one, and otherwise the lowest, preferring those without side reactions. Each saddle has a negative curvature in DFT, and was followed down on both sides. A lower path, or another reaction altogether, may exist. Any barrier between the gas and the path's start wasn't searched for in DFT. Beside those counts, a second search from 30 new starts, with another learned potential, offered DFT two further paths. The lowest product was also sought by a second search, from new starts. Adsorbed forms were then sought again, by 236 relaxations on PET-MAD, this time also keeping those in which a proton passes to a base. DFT relaxed none of the new forms.", "clusters": "A value “on a cluster” is the slab's in HSE06-D3(BJ), plus the named method's less HSE06-D3(BJ)'s on H7FHfO5, which is cut from each structure around the reacting atoms, with H on its 3 cut bonds. A gas is its own cluster. Those runs are PySCF's, all-electron and scalar-relativistic (X2C), with density fitting and no counterpoise correction. The functionals are in x2c-TZVPPall with added diffuse functions, and the VV10 and rVV10 terms are evaluated on densities that were converged without them. Whatever the cluster leaves out, such as most of a molecule's binding by dispersion, stays the hybrid's. As a test of the cut, the change from r²SCAN+rVV10 to HSE06-D3(BJ) in the barrier differs by 0.00 eV between cluster and slab, or 1% of that value. In six steps of deposition, ωB97M-V's values on a cluster lay a mean 0.07 eV (6%) from its values on the whole slab in our DFT code, mostly binding more, and 0.19 eV (25%) for one adsorption.", "zero_point_terms": "They are harmonic, from the vibrations of 11 atoms at and around the reacting bonds, with all the others held. DFT's are from central differences of 0.03 Å, which soften the turning of an X–H, so that a free H₂'s or HF's reads up to about 200i cm⁻¹. "}, "known_errors": ["Where 17 saddles from the same search were set against experiments, mostly for small molecules on silicon and metals, r²SCAN+rVV10's energy from the gas was off by 0.38 eV on average (70% of their mean size), and too low in 16. Against seven measured activation energies of eliminations from silanes, halodisilanes and germanes in the gas, r²SCAN+rVV10 with zero-point terms was off by 0.18 eV on average (8%), and missed our mark on the changes between like reactions (0.28 eV off, or about 100% of their mean size). On those molecules ωB97M-V (7%) and CCSD(T) (5%) met our marks. The highest step of one atom's removal didn't predict the measured activation energies of eight whole etches of Si and SiO₂, and missed our mark. Three of those, all by halogens or their atoms, had a stage for which no path to a stable product was found, and the other five were off by 0.8 eV on average (about 80%). These checks, and any counts of repeated searches, are from calculations in our DFT code, another code. The quickest 26 of 28 steps that were searched afresh in both codes had the same sort of outcome, though in one a search found only a part of the path. Their r²SCAN+rVV10 barriers and other energies differed by a mean 0.018 eV (under 2%), and by at most 0.05 eV but for two reaction energies (0.13 and 0.28 eV), whose searches probably found different products. The other 2 weren't compared.", "In a random 44 steps with a whole barrier, a harder search from another seed moved that by a mean 0.04 eV (3%), and lowered no highest saddle by over 0.05 eV, but in two it found only a barrier 0.3 or 0.5 eV (5 or 48%) higher. Of eight with a partial or stray path, it lowered one by 1.05 eV (75% of those barriers' mean). Of 11 with no barrier, it gave a saddle in one. ", "Energies are electronic ones, extrapolated to no smearing, with no zero-point, thermal or entropy terms and no spin–orbit coupling. They hold for this slab and coverage, and the slab's size wasn't varied for this case.", "A lower adsorbed form may still lie nearby. "], "doubts": ["Some of these results are doubtful; see the notes after them."], "reacting_bonds": {"mechanism_searched": "The reacting Hf atom gains F, and the O atom from which it parts gains H. The proton goes by way of H₂O, which takes it and gives up one of its own.", "site_and_mechanism": "by a relay", "bonds_to_form": ["Hf81–F113", "O115–H114", "O105–H116"], "bonds_to_break": ["F113–H114", "O115–H116", "Hf81–O105"]}, "outcome": "Two saddles were found on the path. The step's largest rise is from intermediate 2 to the products apart.", "values": [{"quantity": "barrier", "definition": "The energy of saddle 2 less that of intermediate 2. It's the path's largest rise from a minimum to a later saddle.", "eV": {"r²SCAN+rVV10": 0.71, "HSE06-D3(BJ)": 0.6, "rev-vdW-DF2": 0.63, "RPBE": 0.43, "ωB97M-V on a cluster": 0.67}, "agreement": "The slab's 3 methods with dispersion span 0.11 eV, or 15% of r²SCAN+rVV10's value.", "zero_point_term_to_add_eV": {"r²SCAN+rVV10": -0.04}}, {"quantity": "saddle's energy from the gas", "definition": "The energy of saddle 2 less that of the reactants apart. It's negative where the saddle lies below the gas's level. Each method takes its own largest such value, among the sound states that it calculated, so in HSE06-D3(BJ), rev-vdW-DF2, RPBE and ωB97M-V on a cluster it's from the reactants apart to saddle 1.", "eV": {"r²SCAN+rVV10": -1.57, "HSE06-D3(BJ)": -1.32, "rev-vdW-DF2": -1.37, "RPBE": -0.68, "ωB97M-V on a cluster": -1.38}, "agreement": "The slab's 3 methods with dispersion agree on the sign, and span 0.25 eV, or 16% of r²SCAN+rVV10's value. RPBE, without dispersion, has the same sign as r²SCAN+rVV10.", "zero_point_term_to_add_eV": {"r²SCAN+rVV10": 0.21}}, {"quantity": "reverse barrier", "definition": "The energy of saddle 1 less that of intermediate 2. It's the largest such rise on the way back from the path's end.", "eV": {"r²SCAN+rVV10": 0.7, "HSE06-D3(BJ)": 0.77, "rev-vdW-DF2": 0.7, "RPBE": 0.85, "ωB97M-V on a cluster": 0.79}, "agreement": "The slab's 3 methods with dispersion span 0.07 eV, or 10% of r²SCAN+rVV10's value.", "zero_point_term_to_add_eV": {"r²SCAN+rVV10": -0.05}}, {"quantity": "largest rise", "definition": "Each method's own largest rise from one state to a later one, between the reactants and the products, among the states that it calculated. In r²SCAN+rVV10 it's from intermediate 2 to the products apart.", "eV": {"r²SCAN+rVV10": 1.8, "HSE06-D3(BJ)": 1.61, "rev-vdW-DF2": 1.61, "RPBE": 0.88, "ωB97M-V on a cluster": 1.68}, "agreement": "The slab's 3 methods with dispersion span 0.19 eV, or 11% of r²SCAN+rVV10's value.", "zero_point_term_to_add_eV": {"r²SCAN+rVV10": -0.22}}, {"quantity": "adsorption energy", "definition": "The energy of the adsorbed complex less that of the reactants apart. It's negative where the gas binds, before it reacts. Only places near the reacting sites were searched.", "eV": {"r²SCAN+rVV10": -1.75, "HSE06-D3(BJ)": -1.59, "rev-vdW-DF2": -1.57, "RPBE": -0.97, "ωB97M-V on a cluster": -1.68}, "agreement": "The slab's 3 methods with dispersion agree on the sign, and span 0.18 eV, or 10% of r²SCAN+rVV10's value. RPBE, without dispersion, has the same sign as r²SCAN+rVV10.", "zero_point_term_to_add_eV": {"r²SCAN+rVV10": 0.22}}, {"quantity": "reaction energy", "definition": "The energy of the products apart less that of the reactants apart. It's negative where the step releases energy. The surface after was relaxed from this path's end, and may not be in its lowest form.", "eV": {"r²SCAN+rVV10": -0.48, "HSE06-D3(BJ)": -0.48, "rev-vdW-DF2": -0.47, "RPBE": -0.66, "ωB97M-V on a cluster": -0.49}, "agreement": "The slab's 3 methods with dispersion agree on the sign, and span 0.01 eV, or 2% of r²SCAN+rVV10's value. RPBE, without dispersion, has the same sign as r²SCAN+rVV10.", "zero_point_term_to_add_eV": {"r²SCAN+rVV10": 0.02}}, {"quantity": "reaction energy before anything leaves", "definition": "The energy of the path's end less that of the reactants apart.", "eV": {"r²SCAN+rVV10": -1.62, "HSE06-D3(BJ)": -1.54, "rev-vdW-DF2": -1.52, "RPBE": -1.25, "ωB97M-V on a cluster": -1.53}, "agreement": "The slab's 3 methods with dispersion agree on the sign, and span 0.10 eV, or 6% of r²SCAN+rVV10's value. RPBE, without dispersion, has the same sign as r²SCAN+rVV10.", "zero_point_term_to_add_eV": {"r²SCAN+rVV10": 0.21}}, {"quantity": "desorption energy of what leaves", "definition": "The energy of the products apart less that of the path's end. It includes the surface's relaxation afterwards, and no barrier to it was searched for.", "eV": {"r²SCAN+rVV10": 1.14, "HSE06-D3(BJ)": 1.06, "rev-vdW-DF2": 1.05, "RPBE": 0.59, "ωB97M-V on a cluster": 1.04}, "agreement": "The slab's 3 methods with dispersion agree on the sign, and span 0.09 eV, or 8% of r²SCAN+rVV10's value. RPBE, without dispersion, has the same sign as r²SCAN+rVV10.", "zero_point_term_to_add_eV": {"r²SCAN+rVV10": -0.19}}], "rate_constants": {"about": "log₁₀ of rates in s⁻¹ over one saddle at one site, by harmonic transition-state theory. Each takes its method's energies, and r²SCAN+rVV10's quantum vibrations of the atoms that the zero-point terms cover, with those under 50 cm⁻¹ raised to that. The spread is that of the methods with dispersion. It isn't the whole error, since tunnelling, other paths, anharmonic motion and the other atoms' entropy are left out. None is given where a barrier is too low for the theory, or from a molecule that the method binds by under 3kT. They haven't been checked against measurements, and aren't rates of growth or etching.", "tables": [{"of": "From intermediate 2 over saddle 2. The products lie above this saddle, so the whole step can be far slower.", "rates": [{"celsius": 25, "log10_per_second": {"r²SCAN+rVV10": 1.5, "HSE06-D3(BJ)": 3.4, "rev-vdW-DF2": 2.8, "RPBE": 6.3, "ωB97M-V on a cluster": 2.1}, "spread_in_decades": 1.9}, {"celsius": 250, "log10_per_second": {"r²SCAN+rVV10": 6.8, "HSE06-D3(BJ)": 7.9, "rev-vdW-DF2": 7.5, "RPBE": 9.5, "ωB97M-V on a cluster": 7.1}, "spread_in_decades": 1.1}, {"celsius": 600, "log10_per_second": {"r²SCAN+rVV10": 9.6, "HSE06-D3(BJ)": 10.3, "rev-vdW-DF2": 10.1, "RPBE": 11.2, "ωB97M-V on a cluster": 9.8}, "spread_in_decades": 0.7}]}, {"of": "Backwards from intermediate 2 over saddle 1. The molecule can desorb instead, so this doesn't rank gases by how readily they react.", "rates": [{"celsius": 25, "log10_per_second": {"r²SCAN+rVV10": 1.0, "HSE06-D3(BJ)": -0.1, "rev-vdW-DF2": 1.0, "RPBE": -1.6, "ωB97M-V on a cluster": -0.5}, "spread_in_decades": 1.5}, {"celsius": 250, "log10_per_second": {"r²SCAN+rVV10": 5.7, "HSE06-D3(BJ)": 5.1, "rev-vdW-DF2": 5.6, "RPBE": 4.2, "ωB97M-V on a cluster": 4.8}, "spread_in_decades": 0.9}, {"celsius": 600, "log10_per_second": {"r²SCAN+rVV10": 8.2, "HSE06-D3(BJ)": 7.8, "rev-vdW-DF2": 8.1, "RPBE": 7.3, "ωB97M-V on a cluster": 7.6}, "spread_in_decades": 0.6}]}]}, "notes": ["Where two minima follow each other on the path, the saddle between them wasn't located. They can differ in conformation or in bonding.", "A separate search over sites and conformers found no product of this equation alone that lies more than 0.05 eV below this path's."], "states": {"about": "All of these are r²SCAN+rVV10's, unless a key names another method. An atom's number is its place in the cell, and a bonded neighbour is any atom within about 1.3 times the sum of the covalent radii, which at a saddle can be a mere contact. Energies count from the surface before the step, with any arriving gas far away. An imaginary wavenumber is from DFT's curvature along a direction that the optimiser's model gave, so its size is roughly a lower limit. Stiff vibrations are the harmonic ones above 1300 cm⁻¹, of the atoms around the reacting bonds alone. A slab's gap and edges are those of the whole thin slab at its k-points, surface states and underside included, so they aren't the material's own. Where a molecule has no bound empty level, its LUMO is a state of its box. The dipole is the whole cell's, and is positive where its positive end is on top. Bader's charges are from VASP's smooth valence density, in basins that critic2 found, and in tests lay up to 0.23 e from those of our DFT code (about 6% of Si's, and 10% of H's). ", "in_order": [{"state": "the surface before the step", "is": "a minimum", "lengths_Å": {"Hf81–O105": 1.95}, "stiff_vibrations_per_cm": [3771], "bonded_neighbours_Å": {"Hf81": "O57 1.93, O78 1.93, O85 1.95, O105 1.95", "O105": "H109 0.97, Hf81 1.95"}, "bader_charges_e": {"Hf81": 2.6, "O105": -1.31}, "gap_eV": {"r²SCAN+rVV10": 6.59, "HSE06-D3(BJ)": 7.62}, "band_edges_from_the_vacuum_eV": {"r²SCAN+rVV10": {"highest_filled": -8.21, "lowest_empty": -1.62}, "HSE06-D3(BJ)": {"highest_filled": -9.07, "lowest_empty": -1.45}}, "dipole_e_Å": -0.01}, {"state": "the first arriving gas", "is": "a molecule of HF", "lengths_Å": {"F113–H114": 0.92}, "stiff_vibrations_per_cm": [4055], "bonded_neighbours_Å": {"F113": "H114 0.92", "H114": "F113 0.92"}, "bader_charges_e": {"F113": -0.77, "H114": 0.77}, "homo_lumo_gap_eV": {"r²SCAN+rVV10": 9.72, "HSE06-D3(BJ)": 10.73}}, {"state": "the second arriving gas", "is": "a molecule of H₂O", "lengths_Å": {"O115–H116": 0.96}, "stiff_vibrations_per_cm": [1629, 3778, 3882], "bonded_neighbours_Å": {"O115": "H116 0.96, H117 0.96", "H116": "O115 0.96"}, "bader_charges_e": {"O115": -1.25, "H116": 0.62}, "homo_lumo_gap_eV": {"r²SCAN+rVV10": 7.19, "HSE06-D3(BJ)": 7.95}}, {"state": "the adsorbed complex", "is": "a minimum off the path, the lowest that was found with the gas whole, which may lie at another site", "energy_eV": -1.75, "lengths_Å": {"O115–H114": 2.98, "F113–H114": 0.98, "O115–H116": 0.97, "O115–Hf81": 2.26, "H114–O106": 1.52}, "stiff_vibrations_per_cm": [1625, 2960, 3347, 3637, 3742], "bonded_neighbours_Å": {"Hf81": "O78 1.93, O57 1.97, O85 1.97, O105 2.01, O115 2.26", "O106": "H110 0.97, Si82 1.66", "F113": "H114 0.98", "H114": "F113 0.98", "O115": "H116 0.97, H117 0.99, Hf81 2.26", "H116": "O115 0.97"}, "bader_charges_e": {"Hf81": 2.65, "O106": -1.47, "F113": -0.81, "H114": 0.78, "O115": -1.34, "H116": 0.67, "sum over the atoms from the gas": 0.01}, "gap_eV": {"r²SCAN+rVV10": 6.2, "HSE06-D3(BJ)": 7.2}, "dipole_e_Å": 0.23, "other_bonds_since_the_reactants": "Hf81–O115 formed"}, {"state": "the path's start", "is": "a minimum", "energy_eV": -1.66, "lengths_Å": {"Hf81–F113": 2.17, "O115–H114": 1.25, "O105–H116": 3.03, "F113–H114": 1.1, "O115–H116": 0.97, "Hf81–O105": 2.01}}, {"state": "saddle 1", "is": "a saddle", "energy_eV": -1.58, "lengths_Å": {"Hf81–F113": 2.18, "O115–H114": 1.27, "O105–H116": 1.94, "F113–H114": 1.08, "O115–H116": 0.98, "Hf81–O105": 2.05}, "angles_deg": {"H114–F113–Hf81": 113, "O105–Hf81–F113": 80, "F113–H114–O115": 168, "H116–O115–H114": 97, "O115–H116–O105": 138, "Hf81–O105–H116": 111}, "stiff_vibrations_per_cm": [1304, 1487, 1592, 1718, 3466, 3673, 3702], "bonded_neighbours_Å": {"Hf81": "O78 1.93, O85 1.96, O57 1.96, O105 2.05, F113 2.18", "O105": "H109 0.97, Hf81 2.05", "F113": "H114 1.08, Hf81 2.18", "H114": "F113 1.08", "O115": "H117 0.97, H116 0.98", "H116": "O115 0.98"}, "bader_charges_e": {"Hf81": 2.66, "O105": -1.35, "F113": -0.77, "H114": 0.72, "O115": -1.29, "H116": 0.69}, "gap_eV": {"r²SCAN+rVV10": 6.37, "HSE06-D3(BJ)": 7.37}, "dipole_e_Å": 0.22}, {"state": "intermediate 1", "is": "a minimum", "energy_eV": -2.26, "lengths_Å": {"Hf81–F113": 1.99, "O115–H114": 0.98, "O105–H116": 1.0, "F113–H114": 1.76, "O115–H116": 1.62, "Hf81–O105": 2.2}}, {"state": "intermediate 2", "is": "a minimum", "energy_eV": -2.28, "lengths_Å": {"Hf81–F113": 1.99, "O115–H114": 0.98, "O105–H116": 1.0, "F113–H114": 1.74, "O115–H116": 1.64, "Hf81–O105": 2.16}, "stiff_vibrations_per_cm": [1620, 1684, 3090, 3178, 3509, 3840], "bonded_neighbours_Å": {"Hf81": "O85 1.94, O78 1.94, O57 2.01, O105 2.16, F113 1.99", "O105": "H109 0.99, H116 1.00, Hf81 2.16", "F113": "Hf81 1.99", "H114": "O115 0.98", "O115": "H117 0.96, H114 0.98", "H116": "O105 1.00"}, "bader_charges_e": {"Hf81": 2.69, "O105": -1.4, "F113": -0.75, "H114": 0.71, "O115": -1.32, "H116": 0.71}, "gap_eV": {"r²SCAN+rVV10": 6.4, "HSE06-D3(BJ)": 7.31}, "dipole_e_Å": 0.4}, {"state": "saddle 2", "is": "a saddle", "energy_eV": -1.57, "lengths_Å": {"Hf81–F113": 1.93, "O115–H114": 0.97, "O105–H116": 0.98, "F113–H114": 1.85, "O115–H116": 1.77, "Hf81–O105": 3.6}, "angles_deg": {"H114–F113–Hf81": 163, "O105–Hf81–F113": 54, "F113–H114–O115": 147, "H116–O115–H114": 90, "O115–H116–O105": 167, "Hf81–O105–H116": 98}, "stiff_vibrations_per_cm": [1623, 1676, 3443, 3637, 3675, 3846], "bonded_neighbours_Å": {"Hf81": "O85 1.91, O78 1.93, O57 1.94, F113 1.93", "O105": "H109 0.97, H116 0.98", "F113": "Hf81 1.93", "H114": "O115 0.97", "O115": "H117 0.96, H114 0.97", "H116": "O105 0.98"}, "bader_charges_e": {"Hf81": 2.64, "O105": -1.35, "F113": -0.73, "H114": 0.69, "O115": -1.33, "H116": 0.7}, "gap_eV": {"r²SCAN+rVV10": 6.16, "HSE06-D3(BJ)": 7.32}, "dipole_e_Å": 0.17}, {"state": "the path's end", "is": "a minimum", "energy_eV": -1.62, "lengths_Å": {"Hf81–F113": 1.93, "O115–H114": 0.97, "O105–H116": 0.98, "F113–H114": 1.85, "O115–H116": 1.79, "Hf81–O105": 4.32}, "stiff_vibrations_per_cm": [1625, 1688, 3466, 3666, 3680, 3848], "bonded_neighbours_Å": {"Hf81": "O85 1.92, O78 1.93, O57 1.93, F113 1.93", "O105": "H109 0.97, H116 0.98", "F113": "Hf81 1.93", "H114": "O115 0.97", "O115": "H117 0.96, H114 0.97", "H116": "O105 0.98"}, "bader_charges_e": {"Hf81": 2.63, "O105": -1.29, "F113": -0.73, "H114": 0.68, "O115": -1.28, "H116": 0.67}, "gap_eV": {"r²SCAN+rVV10": 6.17, "HSE06-D3(BJ)": 7.31}, "dipole_e_Å": 0.15}, {"state": "the surface after the step", "is": "a minimum", "lengths_Å": {"Hf81–F113": 1.91}, "bonded_neighbours_Å": {"Hf81": "F113 1.91, O85 1.93, O78 1.93, O57 1.93", "F113": "Hf81 1.91"}, "bader_charges_e": {"Hf81": 2.63, "F113": -0.7}, "gap_eV": {"r²SCAN+rVV10": 6.64, "HSE06-D3(BJ)": 7.66}, "band_edges_from_the_vacuum_eV": {"r²SCAN+rVV10": {"highest_filled": -8.24, "lowest_empty": -1.6}, "HSE06-D3(BJ)": {"highest_filled": -9.1, "lowest_empty": -1.44}}, "dipole_e_Å": -0.03}, {"state": "the first leaving gas", "is": "a molecule of H₂O", "lengths_Å": {"O105–H116": 0.96}, "stiff_vibrations_per_cm": [1633, 3777, 3880], "bonded_neighbours_Å": {"O105": "H109 0.96, H116 0.96", "H116": "O105 0.96"}, "bader_charges_e": {"O105": -1.23, "H116": 0.62}, "homo_lumo_gap_eV": {"r²SCAN+rVV10": 7.2, "HSE06-D3(BJ)": 7.96}}, {"state": "the second leaving gas", "is": "a molecule of H₂O", "lengths_Å": {"O115–H114": 0.96}, "stiff_vibrations_per_cm": [1630, 3779, 3883], "bonded_neighbours_Å": {"H114": "O115 0.96", "O115": "H117 0.96, H114 0.96"}, "bader_charges_e": {"H114": 0.61, "O115": -1.23}, "homo_lumo_gap_eV": {"r²SCAN+rVV10": 7.2, "HSE06-D3(BJ)": 7.95}}]}, "structures": {"about": "Positions in Å of the reacting groups and the atoms that hold them, with the vacuum along +z. The minima and saddles are r²SCAN+rVV10's. The slab is periodic in its plane, so two bonded atoms may be printed a cell apart.", "the path's start": "O57 5.15 10.99 11.71; O78 3.38 13.22 12.46; Hf81 4.89 12.26 13.20; O85 6.54 13.30 12.93; O105 4.05 10.92 14.45; H109 4.21 9.97 14.38; F113 4.73 13.50 14.97; H114 3.76 13.57 15.47; O115 2.62 13.65 15.98; H116 2.28 12.75 16.10; H117 2.03 14.09 15.31", "saddle 1": "O57 5.14 10.95 11.75; O78 3.38 13.20 12.45; Hf81 4.90 12.27 13.19; O85 6.53 13.31 12.91; O105 4.03 10.98 14.53; H109 4.19 10.03 14.47; F113 4.78 13.55 14.95; H114 3.92 13.35 15.57; O115 2.90 12.88 16.17; H116 3.00 11.95 15.85; H117 2.11 13.26 15.76", "saddle 2": "O57 5.14 10.88 11.80; O78 3.40 13.19 12.50; Hf81 4.97 12.27 13.14; O85 6.42 13.49 12.87; O105 3.13 9.82 15.02; H109 3.67 9.13 14.61; F113 5.08 11.97 15.05; H114 4.88 11.24 16.73; O115 4.51 10.52 17.27; H116 3.53 9.99 15.90; H117 4.12 10.95 18.04", "the path's end": "O57 5.13 10.91 11.72; O78 3.40 13.26 12.47; Hf81 4.94 12.28 13.08; O85 6.43 13.48 12.90; O105 2.64 9.36 15.26; H109 3.33 8.91 14.76; F113 4.85 11.69 14.91; H114 4.61 10.99 16.61; O115 4.26 10.34 17.24; H116 3.08 9.65 16.09; H117 4.03 10.84 18.03"}, "notes_on_the_results": {"doubts": ["One of the potential's lowest adsorbed complexes reacted as DFT relaxed it, by this step or another, so there may be a way with no barrier.", "At saddle 2 none of the step's own bonds is clearly forming or breaking: each is either well beyond a bond's length or little changed by the unstable mode, in which O105 moves most. So it's either a very loose saddle or that of another motion on the way, such as a group's turning. Values that rest on it are this path's, and a better path may lie lower."]}, "run_times": ["search for the step's paths with the learned potential PET-MAD and D3(BJ) (117 atoms): 4,478 s on 16 vCPUs (AMD EPYC).", "starts for a second search with the learned potential PET-MAD and D3(BJ) (117 atoms): 433 s on 8 vCPUs (AMD EPYC).", "searches for saddles and their ends with a learned potential, and not DFT (117 atoms): 101 s on one shared H100.", "single points on a second search's paths with the learned potential PET-MAD and D3(BJ) (117 atoms): 328 s on 4 vCPUs (AMD EPYC).", "search for the lowest product with the learned potential PET-MAD and D3(BJ), 2 runs (114 to 117 atoms): 465 to 595 s each on 16 vCPUs (AMD EPYC).", "first guesses at the step's saddles with the learned potential PET-MAD and D3(BJ) (114 atoms): 438 s on 16 vCPUs (AMD EPYC).", "relaxations with a learned potential, and not DFT (111 atoms): 18 s on one shared H100.", "checks of the proposed structures with the learned potential PET-MAD and D3(BJ) (114 atoms): 33 s on 8 vCPUs (AMD EPYC).", "search for adsorbed complexes with the learned potential PET-MAD and D3(BJ), 2 runs (117 atoms): 989 to 1,090 s each on 16 vCPUs (AMD EPYC, Intel Xeon).", "single points of a molecule or a capped cluster in HSE06-D3(BJ), ωB97M-V, r²SCAN+rVV10, in a triple-zeta basis, in PySCF, 11 runs (2 to 14 atoms): 9 to 145 s each on 8 vCPUs (AMD EPYC, Intel Xeon)."]}